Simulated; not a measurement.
{"title": "The residual resistivity of Al3Sc (L12) with P on sites of Al, 12.0 for each 100 of all its sites, which is 16% of its Al sites", "composition, at.%": {"Sc": 25.0, "Al": 63.0, "P": 12.0}, "the perfect crystal": "Al3Sc (L12), Pm-3m (221)", "series": ["The residual resistivity of Al3Sc (L12) with P on sites of Al", "The residual resistivity of Al3Sc (L12) with defects, about 12 for each 100 of all the crystal's sites", "The residual resistivity of aluminides with P on sites of Al, about 12 for each 100 of all the crystal's sites"], "method": "The Kubo–Greenwood formula, summed by our own script on the levels and velocities of plane-wave PAW DFT in VASP 6.6.1, in r²SCAN, PBEsol and LDA, all on structures that PBEsol relaxed at 400 eV on 2×2×2 k-points. Each method has one self-consistent run on each cell, on 8 other inequivalent k-points, at 400 eV, with a Gaussian smearing of 0.1 eV and the PBE PAW datasets Al, P and Sc_sv. The runs have no spin, and no moments were tried. A periodic cell conducts perfectly by itself, so each one's conductivity, as a mean over directions, was summed with an added scattering rate η of 0.1 to 0.5 eV (a Lorentzian's half width), and fitted to 1/(ρ + aη) + cη. The result is the cells' mean ρ, and the extrapolation is our own. The atoms are at rest, so it leaves out phonons, as well as grain boundaries, surfaces, spin–orbit coupling and localisation beyond the cell.", "structures found by": "Three supercells of different shapes each had 52 Sc and 156 Al sites. In each, 25 random Al atoms were replaced by P. Each cell was shaken and relaxed on the learned potential PET-MAD, and PBEsol then relaxed its atoms and its cell. The disorder is frozen in, and wasn't annealed. We didn't calculate whether the crystal would hold so much, or would hold it in this form, so a real film may instead have other defects, clusters or a second phase.", "our tests": "We compared about 680 of our results with about 3 defects for each 100 sites, in PBEsol, with the dilute limit by another method and program, which they needn't match exactly. In hosts with ample carriers, about 530 defects with no spin gave a median of 0.99 times that limit, with four fifths between 0.78 and 1.22 times, and all between 0.3 and 2.5. Another 70 weak scatterers, whose limit is under 5 µΩ·cm, gave 0.8 to 2.3 times, and 34 that were run with spin 0.2 to 1.9. In semimetals and other hosts with few carriers, 46 gave 0.1 to 3.3 times. That leaves out the cases that we call unresolved and ten whose guests lay in another place, and no larger amount was compared. The functionals share these errors, so their spread is no bound on them.", "lab check": "This method narrowly passed its lab check on crystals. r²SCAN (or PBEsol, for three with moments) was off by a factor of 1.32 on average, where our limit for passing is 1.35, against the measured residual resistivities of 21 crystals with 2 to 26% of vacancies or solutes. It gave 0.6 to 1.3 times the measured value, but 3.5 times for one nitride whose perfect crystal is unstable. It put in the right order all ten pairs that differ only in amount, and whose measured values differ by over 20%. None had interstitials or exchanged atoms, and none was of NiAl, TiN, Ru, Mo, Rh or Ir.", "results": {"r²SCAN": {"the residual resistivity, in µΩ·cm": 86.3, "the same from each cell alone, µΩ·cm": [85.6, 92.0, 81.3], "the same from η of 0.2 to 0.6 eV, µΩ·cm": 88.3, "the same for the perfect crystal, which should give zero, µΩ·cm": 0.2, "states at the Fermi level, per eV and atom": 0.37, "the perfect crystal's states there": 0.29}, "PBEsol": {"the residual resistivity, in µΩ·cm": 80.6, "the same from each cell alone, µΩ·cm": [80.4, 85.9, 75.4], "the same from η of 0.2 to 0.6 eV, µΩ·cm": 82.7, "the same for the perfect crystal, which should give zero, µΩ·cm": 0.3, "states at the Fermi level, per eV and atom": 0.4, "the perfect crystal's states there": 0.31}, "LDA": {"the residual resistivity, in µΩ·cm": 80.5, "the same from each cell alone, µΩ·cm": [80.5, 86.1, 75.0], "the same from η of 0.2 to 0.6 eV, µΩ·cm": 82.7, "the same for the perfect crystal, which should give zero, µΩ·cm": 0.3, "states at the Fermi level, per eV and atom": 0.4, "the perfect crystal's states there": 0.31}}, "the methods' range, as % of their mean": 7, "the resistivity over the number of defects for each 100 of all the sites, µΩ·cm": {"r²SCAN": 7.2, "PBEsol": 6.7, "LDA": 6.7}, "each element's rough share of the states at the Fermi level within the atoms' spheres, in r²SCAN, %": {"Sc": 59, "Al": 30, "P": 11}, "the relaxed cells, in PBEsol": {"density, g/cm³": 3.18, "the perfect crystal's density, g/cm³": 3.09, "swelling over the perfect crystal with as many sites, % by volume (unsure by 0.5 points or more)": -1.5, "the largest principal strain of any cell against the perfect crystal, at equal volumes, % (unsure by up to 2 points)": 1.7, "rms move of the atoms from their sites, Å": 0.18, "shortest and typical distance from an atom of the first element to the nearest of the second, Å": {"P–P": [3.0, 3.29], "P–Sc": [2.58, 2.71], "P–Al": [2.5, 2.62], "Sc–Sc": [3.34, 3.84], "Sc–Al": [2.77, 2.81], "Al–Al": [2.72, 2.8]}}, "the first cell": {"vectors, Å": [[0.021, 8.087, -12.26], [0.012, 12.091, 8.147], [16.195, 0.024, -0.012]], "atoms, Å": [["Al", 16.18, 10.05, -10.32], ["Al", 2.01, 8.07, -10.3], ["Al", 2.01, 2.06, -0.04], ["Al", 16.13, 6.15, -2.07], ["Al", 1.96, 4.13, -2.07], ["Al", 1.97, 6.2, -4.06], ["Al", 16.19, 5.92, 2.05], ["Al", 1.99, 3.94, 2.05], ["Al", 16.09, 10.15, -6.14], ["Al", 1.93, 8.15, -6.15], ["Al", 1.95, 10.07, -8.21], ["Al", 2.01, 8.09, -2.04], ["Al", 0.08, 10.26, 1.93], ["Al", 2.09, 10.14, -0.04], ["Al", 0.02, 9.98, 6.03], ["Al", 2.01, 16.06, -6.19], ["Al", 2.05, 10.07, 4.04], ["Al", 0.04, 14.08, -6.13], ["Al", 1.99, 12.04, -6.15], ["Al", 1.98, 14.05, -8.15], ["Al", 2.23, 12.13, -2.1], ["Al", 2.12, 14.04, -4.15], ["Al", 0.05, 14.09, 1.99], ["Al", 2.09, 12.14, 2.0], ["Al", 2.13, 14.11, -0.02], ["Al", 16.2, 2.11, -2.07], ["Al", 2.06, 14.19, 4.02], ["Al", 0.04, 18.15, -2.05], ["Al", 2.11, 16.08, -2.14], ["Al", 2.05, 18.06, -4.14], ["Al", 16.12, 6.21, -6.04], ["Al", 4.05, 10.05, -10.26], ["Al", 6.09, 8.06, -10.22], ["Al", 6.04, 2.01, 0.01], ["Al", 6.13, 4.08, -2.03], ["Al", 6.12, 6.12, -4.05], ["Al", 4.01, 5.94, 2.08], ["Al", 6.05, 3.98, 2.02], ["Al", 6.11, 6.03, 0.01], ["Al", 6.2, 8.11, -6.14], ["Al", 6.2, 10.04, -8.19], ["Al", 4.14, 10.01, -2.02], ["Al", 6.11, 8.05, -2.06], ["Al", 6.19, 10.05, -4.09], ["Al", 4.05, 10.12, 2.02], ["Al", 6.05, 8.03, 2.03], ["Al", 6.05, 9.96, 0.0], ["Al", 4.04, 10.01, 6.07], ["Al", 6.02, 16.12, -6.23], ["Al", 6.06, 10.07, 4.04], ["Al", 4.04, 14.04, -6.18], ["Al", 6.11, 12.09, -6.21], ["Al", 6.04, 14.07, -8.24], ["Al", 4.16, 14.18, -2.02], ["Al", 4.08, 14.15, 2.05], ["Al", 6.06, 12.12, 2.07], ["Al", 6.03, 14.28, 0.05], ["Al", 4.05, 2.14, -2.05], ["Al", 6.07, 12.09, 6.09], ["Al", 6.07, 14.16, 4.07], ["Al", 4.09, 18.18, -2.15], ["Al", 6.1, 16.22, -2.01], ["Al", 6.12, 18.13, -4.13], ["Al", 4.08, 6.19, -6.02], ["Al", 6.05, 4.12, -6.08], ["Al", 6.1, 6.13, -8.14], ["Al", 8.15, 10.04, -10.22], ["Al", 10.18, 8.04, -10.28], ["Al", 10.17, 1.95, -0.02], ["Al", 8.12, 6.06, -2.03], ["Al", 10.15, 4.03, -1.99], ["Al", 10.16, 6.01, -4.03], ["Al", 8.12, 6.04, 2.04], ["Al", 10.18, 4.01, 2.02], ["Al", 10.17, 6.08, 0.03], ["Al", 8.16, 10.19, -6.13], ["Al", 10.18, 10.18, -8.15], ["Al", 8.09, 10.07, -2.05], ["Al", 10.15, 8.09, -2.0], ["Al", 10.08, 10.3, -4.06], ["Al", 8.06, 10.06, 2.06], ["Al", 10.1, 8.1, 2.07], ["Al", 10.03, 10.12, 0.0], ["Al", 8.04, 10.08, 6.08], ["Al", 10.06, 10.04, 4.08], ["Al", 10.13, 12.26, -6.14], ["Al", 10.26, 6.08, 4.03], ["Al", 8.01, 14.23, -1.96], ["Al", 10.01, 12.21, -1.99], ["Al", 8.05, 14.16, 1.99], ["Al", 10.05, 12.11, 1.98], ["Al", 10.07, 14.13, -0.01], ["Al", 8.11, 2.02, -1.99], ["Al", 10.16, 12.06, 6.08], ["Al", 8.1, 18.12, -2.15], ["Al", 10.09, 16.09, -2.12], ["Al", 10.06, 18.12, -4.11], ["Al", 8.15, 6.03, -6.04], ["Al", 10.15, 16.11, 2.04], ["Al", 12.21, 10.02, -10.29], ["Al", 14.17, 8.04, -10.22], ["Al", 14.17, 1.94, -0.05], ["Al", 12.16, 6.09, -2.02], ["Al", 14.16, 4.03, -2.09], ["Al", 14.14, 6.12, -4.06], ["Al", 12.19, 6.03, 2.06], ["Al", 14.16, 3.99, 1.95], ["Al", 14.18, 6.04, -0.03], ["Al", 12.11, 10.24, -6.05], ["Al", 14.11, 8.13, -6.07], ["Al", 12.1, 10.18, -2.02], ["Al", 14.11, 8.15, -2.0], ["Al", 14.03, 10.2, -4.04], ["Al", 14.22, 10.17, -0.02], ["Al", 14.24, 16.21, -6.18], ["Al", 12.2, 14.23, -6.26], ["Al", 14.17, 12.2, -6.04], ["Al", 14.19, 14.14, -8.17], ["Al", 14.12, 12.18, -2.03], ["Al", 14.2, 14.22, -4.12], ["Al", 12.2, 14.11, 1.98], ["Al", 14.26, 12.18, 1.92], ["Al", 14.26, 14.18, -0.03], ["Al", 12.16, 1.94, -2.05], ["Al", 14.23, 11.99, 5.97], ["Al", 14.19, 14.1, 4.03], ["Al", 12.17, 18.11, -2.05], ["Al", 14.26, 16.17, -2.01], ["Al", 12.14, 6.03, -6.07], ["Al", 14.19, 4.08, -6.14], ["Al", 14.17, 6.08, -8.15], ["P", 1.88, 5.98, -0.1], ["P", 15.92, 10.14, -1.95], ["P", 1.93, 10.15, -4.41], ["P", 2.04, 8.33, 2.09], ["P", 0.21, 14.14, -2.11], ["P", 2.04, 12.16, 6.09], ["P", 2.06, 4.0, -6.01], ["P", 2.04, 6.18, -8.5], ["P", 4.38, 6.12, -2.09], ["P", 4.47, 10.03, -6.28], ["P", 6.11, 11.7, -1.97], ["P", 6.07, 14.32, -3.75], ["P", 10.14, 8.49, -6.02], ["P", 10.38, 16.04, -6.47], ["P", 7.91, 13.92, -6.33], ["P", 10.02, 14.1, -3.69], ["P", 10.15, 14.07, 4.22], ["P", 10.2, 5.95, -7.95], ["P", 14.16, 10.06, -8.47], ["P", 11.75, 10.18, 1.91], ["P", 14.25, 7.73, 1.91], ["P", 12.41, 10.14, 5.97], ["P", 14.49, 10.37, 3.68], ["P", 12.57, 14.23, -1.99], ["P", 14.23, 18.12, -3.74], ["Sc", 0.03, 11.98, 8.02], ["Sc", 0.06, 4.08, -4.14], ["Sc", 16.19, 4.07, -0.03], ["Sc", 16.14, 8.12, -8.16], ["Sc", 16.18, 8.34, -3.96], ["Sc", 0.11, 8.04, 0.13], ["Sc", 16.13, 8.15, 3.83], ["Sc", 16.09, 12.03, -8.2], ["Sc", 0.04, 12.03, -3.9], ["Sc", 0.1, 12.17, -0.21], ["Sc", 0.15, 12.13, 4.15], ["Sc", 16.2, 16.15, -4.07], ["Sc", 0.24, 16.21, 0.04], ["Sc", 3.95, 12.09, 8.01], ["Sc", 3.98, 4.2, -4.03], ["Sc", 3.96, 4.18, -0.08], ["Sc", 3.98, 8.08, -8.11], ["Sc", 3.94, 8.3, -4.2], ["Sc", 3.86, 7.87, 0.02], ["Sc", 3.97, 8.01, 4.0], ["Sc", 4.05, 11.98, -8.14], ["Sc", 4.21, 12.02, -4.11], ["Sc", 4.16, 12.12, -0.08], ["Sc", 3.99, 12.14, 4.16], ["Sc", 4.12, 16.09, -4.16], ["Sc", 3.87, 16.32, 0.11], ["Sc", 8.11, 12.08, 8.11], ["Sc", 8.18, 3.98, -4.05], ["Sc", 8.13, 4.02, 0.02], ["Sc", 8.37, 7.98, -8.07], ["Sc", 8.22, 8.09, -4.13], ["Sc", 8.11, 8.05, 0.01], ["Sc", 8.14, 7.93, 4.2], ["Sc", 8.16, 12.13, -8.23], ["Sc", 7.91, 12.37, -4.09], ["Sc", 7.96, 12.13, -0.05], ["Sc", 8.17, 12.17, 4.07], ["Sc", 8.29, 15.83, -4.51], ["Sc", 8.18, 16.25, 0.02], ["Sc", 12.28, 19.93, -4.25], ["Sc", 12.09, 3.95, -4.08], ["Sc", 12.17, 4.01, -0.02], ["Sc", 12.03, 8.05, -8.07], ["Sc", 12.04, 8.13, -4.12], ["Sc", 12.23, 8.2, 0.15], ["Sc", 12.54, 8.53, 3.79], ["Sc", 12.26, 12.04, -8.2], ["Sc", 12.05, 12.4, -3.96], ["Sc", 12.11, 12.14, 0.0], ["Sc", 12.19, 11.94, 3.94], ["Sc", 12.05, 16.18, -4.24], ["Sc", 12.1, 16.12, -0.09]]}, "run_times": ["relaxations with the learned potential PET-MAD, and not DFT, 4 runs (208 atoms): 47 to 92 s each on 4 vCPUs (AMD EPYC).", "PBEsol relaxation, in VASP, 4 runs (208 atoms): 578 to 6,434 s each on 32 vCPUs (AMD EPYC, Intel Xeon).", "r²SCAN single point with optical matrix elements, in VASP, 6 runs (208 atoms): 1,587 to 3,320 s each on 32 vCPUs (AMD EPYC, Intel Xeon).", "PBEsol single point with optical matrix elements, in VASP, 6 runs (208 atoms): 1,026 to 2,422 s each on 32 vCPUs (AMD EPYC, Intel Xeon).", "LDA single point with optical matrix elements, in VASP, 6 runs (208 atoms): 1,211 to 1,981 s each on 32 vCPUs (AMD EPYC, Intel Xeon)."]}